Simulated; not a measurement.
{"formula": "Al3.5Ru0.5C3", "space_group": "R-3m", "property": "random alloy", "of": {"alloy": "(Al1-xRux)4C3", "x": 0.125}, "method": {"name": "r²SCAN on a special quasirandom cell of 56 atoms, at 0 K and without the entropy of mixing; the gap is HSE06's without spin–orbit coupling, from that cell's highest filled level to its lowest empty one", "program": "The DFT code, and icet 4.0 for the arrangement", "known_error": "In our one test on a magnet of a 4d or 5d metal HSE06's gap was about 2 eV wider than the measured one, and in 44 magnetic insulators of 3d metals it missed by 0.7 eV on average."}, "notes": ["The gap is that of one small arrangement, whose outermost levels may lie on a few atoms, so it can differ in a larger cell.", "HSE06 can hold up the moments of an open d shell, and open a false gap in a compound that is really a metal, or make a real gap far too wide.", "Spin–orbit coupling is left out, though it is strong on Ru, and can change or remove the moments, and with them the order and any gap.", "The cell holds only 4 Ru atoms, so it is a rough stand-in for a random alloy.", "The distances are means over each shared site's 4 nearest atoms.", "Ru is spread evenly over 2 kinds of site, though real atoms may prefer one."], "caution": "Some of these results are doubtful; see the notes after them.", "values": {"band_gap_eV": 0.61, "mixing_energy_meV_per_atom": 116.5, "interaction_parameter_eV_per_shared_site": 1.865, "formation_energy_eV_per_atom": -0.026, "net_spin_moment_μB_per_atom": 0.03, "mean_sizes_of_spin_moments_in_atomic_spheres_μB": {"Ru": 0.3}, "density_g_per_cm3": 3.71, "volume_Å3_per_atom": 11.56, "volume_above_vegards_law_percent": 0.8, "mean_nearest_neighbour_distances_Å": {"Al–C": 2.06, "Ru–C": 2.14}}, "structure": {"cell": {"a": 3.352, "c": 24.949}, "sites": [[{"Al": 0.875, "Ru": 0.125}, "6c", 0, 0, 0.1291], [{"Al": 0.875, "Ru": 0.125}, "6c", 0, 0, 0.2959], ["C", "3a", 0, 0, 0], ["C", "6c", 0, 0, 0.217]], "relaxed_in": "r²SCAN", "starting_structure": "one between the relaxed Al4C3 and Ru4C3, both begun in the structure of Al4C3, which is a measured one from the Crystallography Open Database"}, "ground_state": {"method": "r²SCAN", "program": "dft", "energy_above_hull_meV_per_atom": 276}, "notes_on_the_results": {"notes": ["By a learned potential, Ru4C3 would distort in this structure and gain 4 meV per atom. Its energy and volume leave that out, while the alloy's cell was free to distort, so the mixing energy may be too low, and the departure from Vegard's law may be the distortion's.", "Among measured and predicted phases the hull is of Al4C3 (R-3m), RuAl2 (Fddd) and C, and lies 159 meV per atom below the end members in this structure, from which the mixing energy is taken.", "The mixing energy takes the end members on the cell's own k-points, and would be 116.5 meV per atom with them on their usual meshes. In our tests on small cells of metals, the k-points left errors of up to 4 meV per atom in the mixing energy.", "Neither end member was found to have moments, and the cell was started with parallel spins on Ru. Another cell, which was started without spin, gave a mixing energy of 118.0 meV per atom, at x = 0.125. No other start was tried, so a lower state may exist.", "Of its spins, 1 of the 3 on Ru ended against the net moment, and 1 of the 3 on Ru had turned over.", "The structure is the supercell's average, in Al4C3's symmetry, and the atoms lie up to 0.31 Å from its sites. A learned potential took the relaxation's first steps, and DFT finished it.", "The formation energy is relative to fcc Al, hcp Ru and graphite."]}, "run_times": {"this_property": ["r²SCAN single point, 2 runs (7 atoms): 3 s (121 k-points, spin-polarised) and 3 s (578 k-points) on 4 vCPUs (AMD EPYC).", "r²SCAN relaxation (7 atoms, 121 k-points, 5 steps): 3 s on 4 vCPUs (AMD EPYC).", "r²SCAN single point with band energies, 2 runs (7 atoms, 121 k-points): 3 s (bands at 95 k-points) and 9 s (bands at 22 k-points) on 4 vCPUs.", "The learned potential PET-MAD, first guess at the structure, which DFT may not use (7 atoms): 16 s on 4 vCPUs (AMD EPYC).", "r²SCAN single point, 8 runs (7 atoms): from 6 s (432 k-points, light settings) to 30 s (1,200 k-points) on 4 vCPUs (AMD EPYC), summing to 98 s.", "r²SCAN single point, 2 runs (56 atoms, 150 k-points): 96 s and 3.9 min (spin-polarised) on 16 vCPUs (AMD EPYC).", "r²SCAN relaxation, 4 runs (7 atoms): from 8 s (256 k-points, 3 steps) to 22 s (144 k-points, spin-polarised, 9 steps) on 4 vCPUs (AMD EPYC), summing to 64 s.", "r²SCAN relaxation, 2 runs (56 atoms, 72 k-points, 7 steps): 1.8 min and 5.2 min (spin-polarised) on 16 vCPUs (AMD EPYC).", "r²SCAN single point with band energies (7 atoms, 675 k-points, bands at 276 k-points): 17 s on 4 vCPUs (AMD EPYC).", "r²SCAN single point with band energies, 3 runs (56 atoms, 150 k-points, spin-polarised): from 4.2 min (bands at 15 k-points) to 8.2 min (bands at 206 k-points) on 16 vCPUs (AMD EPYC), summing to 20 min.", "The learned potential PET-OMat, relaxations of the shaken end members, with the choice of their supercell (56 atoms): 55 s on 4 vCPUs (AMD EPYC).", "icet and the learned potential PET-OMat, search for a special quasirandom structure, and its relaxation to start DFT from (56 atoms): 45 s on 4 vCPUs (AMD EPYC).", "r²SCAN relaxation, unconverged, 2 runs (56 atoms, 72 k-points, 6 steps): 1.7 min and 5.4 min (spin-polarised) on 16 vCPUs (AMD EPYC).", "HSE06 single point with band energies, 2 runs (56 atoms, 18 k-points, spin-polarised): 2.7 min (bands at 7 k-points) and 2.9 min (bands at 8 k-points) on 32 vCPUs (AMD EPYC).", "HSE06 single point (56 atoms, 18 k-points, spin-polarised): 1.7 min on 32 vCPUs (AMD EPYC).", "Together these used 15 vCPU-hours.", "Its runs, timed or not, include those on its pure end members."]}}